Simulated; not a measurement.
{"formula": "Ba2La2MgTi3O12", "space_group": "R-3m", "property": "relaxed structure and formation energy", "method": {"name": "r²SCAN", "program": "dft", "known_error": "On oxides and halides in our tests, it missed measured formation enthalpies by 0.07 eV per atom and volumes by 1% on average. Its competing phases and elements may have used any of our builds. Put on one zero, their energies agreed within 0.13 meV per atom in nine of ten, but about one magnetic run in fifty ended in another state."}, "notes": ["A learned potential took the relaxation's first steps, and DFT finished it. No distortion of lower symmetry was looked for, except any that an order of spins or orbitals brings, so the crystal may be unstable against one.", "The hull is built from a list of measured and predicted phases of these elements, in the same method. Most of those were relaxed by a learned potential and then loosely by DFT, which in a few left the potential's cell as it was.", "In our tests the cohesive energies of 22 transition metals missed by 0.4 eV per atom on average, and a compound carries its elements' errors in proportion.", "A label such as Ti1 counts that element's sites, in the structure's order.", "The relaxed crystal is itself among the listed phases, one from the Materials Project.", "The gap in r²SCAN is typically 20 to 30% too narrow, by our tests."], "values": {"formation_energy_eV_per_atom": -3.465, "energy_above_hull_meV_per_atom": 23, "cohesive_energy_eV_per_atom": 6.55, "band_gap_eV": 2.85, "gap_is_direct": true, "least_direct_gap_eV": 2.85, "density_g_per_cm3": 6.09, "volume_Å3_per_atom": 12.44, "magnetic_order": "none", "dimensions_of_bonding": 3, "is_polar": false, "nearest_neighbours_Å": {"Ti–O": 1.9, "Mg–O": 2.03, "La–O": 2.68, "Ba–O": 2.82}, "neighbours": {"Ba": "12 O (6 at 2.82, 3 at 2.86 and 3 at 2.87 Å) [BaO₁₂ cuboctahedron]", "La": "12 O (3 at 2.68, 3 at 2.74 and 6 at 2.82 Å) [LaO₁₂ cuboctahedron]", "Mg": "6 O at 2.03 Å [MgO₆ octahedron, angles 86 to 94°]", "Ti1 and Ti2": "6 O at 1.90 to 2.03 Å [TiO₆ octahedron]", "O1": "1 Ti at 1.90 Å, 1 Mg at 2.03 Å, 3 La (1 at 2.68 and 2 at 2.82 Å) and 1 Ba at 2.86 Å", "O2": "2 Ti at 1.97 and 2.03 Å (178° apart), 1 La at 2.74 Å and 3 Ba (2 at 2.82 and 1 at 2.87 Å)"}, "shortest_distances_of_other_pairs_Å": {"La–Ti": 3.3, "Ba–Mg": 3.38, "La–Mg": 3.43, "Ba–Ti": 3.45, "Mg–Ti": 3.92, "La–La": 3.93, "Ba–La": 3.97, "Ba–Ba": 3.98}, "lowest_mixture_of_other_formulas": [{"formula": "BaTiO3", "space_group": "R3m", "share_of_atoms": 0.5, "formation_energy_eV_per_atom": -3.408, "structure_is_from": "the Materials Project"}, {"formula": "La2MgTiO6", "space_group": "P2_1/c", "share_of_atoms": 0.5, "formation_energy_eV_per_atom": -3.567, "structure_is_from": "the Materials Project"}], "energy_above_that_mixture_meV_per_atom": 23}, "structure": {"cell": {"a": 5.631, "c": 27.176}, "sites": [["Ba", "6c", 0, 0, 0.1244], ["La", "6c", 0, 0, 0.3739], ["Mg", "3a", 0, 0, 0], ["Ti", "3b", 0, 0, 0.5], ["Ti", "6c", 0, 0, 0.2526], ["O", "18h", 0.158, 0.842, 0.7068], ["O", "18h", 0.1618, 0.8382, 0.4565]], "relaxed_in": "r²SCAN", "before_relaxation": {"source": "a calculated one from the Materials Project", "space_group": "R-3m", "cell": {"a": 5.688, "c": 27.357}, "sites": [["Ba", "6c", 0, 0, 0.1245], ["La", "6c", 0, 0, 0.3738], ["Mg", "3a", 0, 0, 0], ["Ti", "3b", 0, 0, 0.5], ["Ti", "6c", 0, 0, 0.253], ["O", "18h", 0.1576, 0.8424, 0.7065], ["O", "18h", 0.1614, 0.8386, 0.4562]]}}, "notes_on_the_results": {"notes": ["Through its 12 O, Ba shares faces with 3 Ba, 3 La, 1 Mg and 7 Ti, and corners with 6 Ba and 6 La. Through its 12 O, La shares faces with 3 Ba, 3 La, 3 Mg and 5 Ti, and corners with 6 Ba and 6 La. Through its 6 O, Mg shares faces with 2 Ba and 6 La, and corners with 6 Ti. Through its 6 O, Ti1 shares faces with 6 Ba and 2 La, and corners with 6 Ti (Ti–O–Ti 178°). Through its 6 O, Ti2 shares faces with 4 Ba and 4 La, and corners with 3 Mg and 3 Ti (Ti–O–Ti 178°).", "The formation energy is relative to bcc Ba, double hcp La, hcp Mg, ω-Ti (lower in r²SCAN than its usual form) and O₂ molecules.", "Another structure of this formula, one from the Materials Project in space group P-1, lies 14 meV per atom below the crystal. That structure has a formation energy of −3.479 eV per atom and 12.5 Å³ per atom, and is listed with 60 atoms in its primitive cell. On its own mesh of k-points, that structure's gap is 2.4 eV in r²SCAN.", "No moments survive from a start with parallel spins.", "The band gap is direct, at Γ."]}, "run_times": {"relaxation_and_ground_state": ["The learned potential PET-MAD, first guess at the structure, which DFT may not use (20 atoms): 13 s on 4 vCPUs (AMD EPYC).", "r²SCAN single point, 2 runs (20 atoms): 10 s (196 k-points) and 33 s (32 k-points, spin-polarised) on 4 vCPUs (AMD EPYC).", "r²SCAN relaxation (20 atoms, 32 k-points, 6 steps): 4 s on 16 vCPUs (AMD EPYC).", "r²SCAN single point with band energies (20 atoms, 32 k-points, bands at 46 k-points): 5 s on 16 vCPUs (AMD EPYC).", "r²SCAN single point with band energies (20 atoms, 32 k-points, bands at 4 k-points): 11 s on 4 vCPUs (Intel Xeon Platinum 8375C).", "Together these used 6.9 vCPU-minutes."]}}